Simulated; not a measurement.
{"formula": "Y2Ti2O7", "space_group": "Fd-3m", "property": "the band gap in LAK, TASK, mTASK or HLE17, semilocal stand-ins for a hybrid", "method": {"name": "a meta-GGA made for gaps, starting from the crystal as relaxed in r²SCAN", "program": "VASP 6.6.1", "settings": {"functional": "mTASK"}, "run_in": "mTASK", "in_general": "Each meta-GGA is self-consistent on the ground state's structure and magnetic order, without spin–orbit coupling. In our tests against measured gaps, mean errors for s–p semiconductors and wide-gap insulators were: TASK +0.1 and −0.5 eV, mTASK +0.4 and +0.5, LAK −0.2 and −2.4, HLE17 −0.3 and −1.7, and r²SCAN −0.6 and −2.5. All were low for oxides with empty d shells, and TASK averaged −0.7 in oxides and fluorides. VASP gives the levels, and our own scripts find the band edges. Any check in GPAW calls Libxc through a wrapper of our own for LAK and HLE17, and makes some of its PAW files afresh."}, "values": {"band_gap_in_mTASK_in_eV": 3.87, "excess_of_the_least_direct_gap_over_the_band_gap_in_mTASK_in_eV": 0}, "structure": {"origin_choice": 2, "cell": {"a": 10.095}, "sites": [["Y", "16c", 0, 0, 0], ["Ti", "16d", 0.5, 0.5, 0.5], ["O", "8a", 0.125, 0.125, 0.125], ["O", "48f", 0.4204, 0.125, 0.125]], "relaxed_in": "r²SCAN", "starting_structure": "a measured one from the Crystallography Open Database"}, "notes_on_the_results": {"notes": ["Band gap in mTASK, by VASP, on the structure that r²SCAN gave: 3.87 eV, direct, at Γ.", "Band gap in r²SCAN itself, by our DFT code in the ground state: 3.28 eV, indirect, from X to Γ."]}, "run_times": {"this_calculation": ["VASP, mTASK ground state and band-edge search (22 atoms, 4×4×4 k-mesh): 6.8 min on 16 vCPUs (AMD EPYC)."]}}